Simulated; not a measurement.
{"formula": "La8GeAs3Te4", "space_group": "R-3m", "property": "optical response and colour of a metal", "method": {"name": "r²SCAN+rVV10", "program": "dft", "known_error": "In our tests on 21 metals, its reflectance near 633 nm missed the measured one by 4 percentage points in the median, but by 19 to 28 in copper, TiN and AuAl₂, and in an earlier test by 38 in VN."}, "notes": ["The spectrum is that of independent particles, without local fields or spin–orbit coupling. The free electrons' damping isn't calculated, but taken as 0.1 eV. The transitions between bands are smeared by 0.1 eV, and their lifetimes, which would smooth peaks and dips, are left out.", "A reflectance is a flat surface's at normal incidence, and the colour is that of its mirror reflection in daylight. They and ε are means over polarisations. The film is free-standing and has that mean ε, and the sunlight is AM1.5G. The sphere is far smaller than the wavelength, and a value for a range is a mean over photon energy.", "r²SCAN+rVV10 misplaces the f levels of La, so the transitions from or to them are unreliable.", "The lowest plasmon is taken as the first energy at which ε₁ rises through zero with an ε₂ under 2, or under 5 if that zero is sharp. The strongest peak of energy loss can lie far higher."], "values": {"unscreened_plasma_energy_of_free_electrons_eV": 3.47, "least_unscreened_plasma_energy_over_polarisations_eV": 3.22, "polarisation_of_plasmon_and_onset": "none, as they are those of the mean ε", "lowest_plasmon_eV": 1.1, "interband_onset_eV": null, "width_of_clear_window_above_plasmon_eV": 0.0, "reflectance_percent": {"450 nm": 31, "550 nm": 29, "633 nm": 23, "650 nm": 24}, "permittivity_at_633_nm": {"ε1": 6.4, "ε2": 3.9}, "interband_ε2": {"0.5 eV": 2.1, "0.75 eV": 2.5, "1 eV": 1.7, "1.25 eV": 1.7, "1.5 eV": 4.2, "2 eV": 3.5, "3 eV": 6.9, "5 eV": 9.1}, "colour_CIELAB": {"L*": 60, "a*": -6, "b*": -5, "C*": 7}, "sunlight_absorbed_by_an_opaque_piece_percent": 67, "daylight_through_a_10_nm_film_percent": 56, "width_of_hyperbolic_range_eV": 0.0, "absorption_of_a_small_sphere_in_water_um2_per_um3": {"400 to 700 nm": 9.8, "700 to 1350 nm": 12}, "mean_interband_ε2_from_800_to_2500_nm": 2.3}, "structure": {"cell": {"a": 8.89, "c": 22.24}, "sites": [["La", "6c", 0, 0, 0.2585], ["La", "18h", 0.1657, 0.8343, 0.075], ["Ge", "3a", 0, 0, 0], ["As", "9e", 0.5, 0, 0], ["Te", "3b", 0, 0, 0.5], ["Te", "9d", 0.5, 0, 0.5]], "relaxed_in": "r²SCAN+rVV10", "starting_structure": "a calculated one from the Alexandria database"}, "ground_state": {"method": "r²SCAN+rVV10", "program": "dft", "energy_above_hull_meV_per_atom": 0, "magnetic_order": "none"}, "notes_on_the_results": {"notes": ["The free electrons' plasma energy is 3.47 eV (3.6 across c and 3.2 along c). With the transitions between bands, the lowest plasmon lies at 1.10 eV, where the mean ε₁ rises through zero and ε₂, with the free electrons' part, is 2.3. With such a loss a zero counts only if its width is under a fifth of its energy, and this one's width is 0.19 eV, which depends on the assumed damping. By axis, the lowest plasmons are: 1.12 eV across c and none under 8 eV (a zero at 1.05 eV is too damped) along c.", "Up to 8 eV, the mean ε₂ of the transitions between bands has a local peak of 10 at 4.0 eV. It is already over 1 at 0.3 eV, the lowest energy that is looked at, so no onset is given. It is over 1 at the plasmon, so no clear window, in which it would stay under 1, opens there.", "Between 0.5 and 5 eV, a small sphere of it in water absorbs with its most prominent peak at 1.00 eV, where its cross-section for each volume is 39 μm² per μm³ and ε is −3.4 + 2.2i for the polarisation that absorbs most. The sphere's plasmon needs ε₁ near −3.5 and a small ε₂.", "From 5.78 eV to 5.98 eV, ε₁ is negative for one polarisation and positive for another, and that is the widest of several such stretches. But to count as hyperbolic it has to be larger in size than ε₂ in both, and no such range is 0.05 eV wide. Within that stretch it comes nearest at 5.88 eV, where ε is 0.44 + 8.9i across c and −0.31 + 8.0i along c."]}, "run_times": {"this_property": ["r²SCAN+rVV10 single point with independent-particle optics (16 atoms, 5×5×5 k-mesh, 339 bands, k·p interpolation between the k-points): 70 s on 16 vCPUs (AMD EPYC)."]}}